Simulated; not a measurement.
{"formula": "Cu2(OH)3Cl", "space_group": "P2_1/m", "property": "phonon spectrum", "method": {"name": "harmonic phonons by finite displacements in r²SCAN+rVV10", "program": "The DFT code for the forces and phonopy 4.13 for the interpolation, with our own scripts for the force constants and sums", "known_error": "In our tests of r²SCAN on magnetic insulators, mostly with a U, the highest optical frequency at Γ, without any longitudinal shift, was typically 1% from the measured one and at worst 35% (17 crystals), and the entropy, which lacks the spins' part, up to 22% too low (4)."}, "notes": ["The force constants are from frozen waves at 8 distinct wavevectors, on a superlattice that is at least 11 Å across.", "The LO–TO splitting is from Born charges and ε∞ found by perturbation theory with PBEsol+U, on the crystal as relaxed in PBEsol+U, with a U of 7 eV on Cu, so the longitudinal modes and the highest frequency are less sure than the rest.", "The optical frequencies at Γ are without the shift of the longitudinal modes.", "The sums over the modes are given whether or not the crystal survives to each temperature, and leave out anharmonicity, thermal expansion and the spins' part.", "An instability between the calculated wavevectors could be missed, as could a weak one to a uniform strain.", "The Debye temperature is that of a Debye spectrum with the same mean frequency, and can lie far from the usual one, which rests on the sound waves.", "The dispersion's lines are in the reciprocal axes of the conventional cell, and run from Γ up to the wave that doubles the primitive cell. A point with * is interpolated, which is least sure for the lowest branches, and can make a real mode imaginary. At ζ = 0 the longitudinal modes have their shift for that direction.", "Wavevectors q are in the reciprocal axes of the conventional cell.", "The remaining notes are on the crystal's structure and ground state.", "A real form can lie above another if it is made at high pressure or temperature. DFT can also misrank two forms, as r²SCAN puts rutile above anatase, and hcp Co above bcc.", "Without a U, the gap in r²SCAN+rVV10 of a compound with moments on an open d shell can be several times too narrow.", "r²SCAN+rVV10 can choose the wrong magnetic order, or give one to a crystal that really has none."], "caution": "Some of these results are doubtful; see the notes after them.", "structure": {"cell": {"a": 5.606, "b": 6.053, "c": 5.674, "beta": 93.36}, "sites": [["Cu", "2a", 0, 0, 0], ["Cu", "2e", 0.5026, 0.25, 0.9866], ["O", "2e", 0.1241, 0.25, 0.1735], ["O", "4f", 0.3157, 0.5056, 0.8572], ["H", "2e", 0.0692, 0.25, 0.3329], ["H", "4f", 0.3001, 0.5314, 0.6868], ["Cl", "2e", 0.7897, 0.25, 0.6235]], "relaxed_in": "r²SCAN+rVV10", "starting_structure": "a measured one from the Crystallography Open Database"}, "values": {"has_imaginary_modes": false, "highest_frequency_cm-1": 3645, "optical_frequencies_at_gamma_cm-1": [90, 95, 96, 114, 114, 125, 126, 137, 162, 163, 170, 181, 204, 219, 248, 253, 287, 317, 327, 343, 346, 412, 413, 435, 438, 448, 449, 473, 477, 494, 511, 514, 534, 720, 741, 812, 821, 836, 838, 877, 894, 907, 919, 927, 935, 3485, 3487, 3501, 3507, 3612, 3614], "highest_longitudinal_frequency_at_gamma_cm-1": 3645, "frequencies_at_zone_boundary_cm-1": {"q = (0, 0, 1/2)": [40, 43, 88, 94, 96, 106, 109, 109, 115, 118, 133, 168, 173, 180, 198, 202, 207, 252, 254, 287, 322, 323, 346, 346, 414, 415, 434, 445, 447, 451, 475, 476, 498, 512, 515, 535, 729, 731, 814, 822, 827, 843, 881, 886, 892, 930, 934, 956, 3484, 3486, 3506, 3535, 3613, 3638], "q = (1/2, 0, 1/2)": [55, 71, 86, 87, 102, 107, 109, 112, 114, 126, 129, 137, 156, 164, 172, 179, 227, 253, 263, 300, 322, 328, 342, 361, 417, 426, 427, 429, 443, 457, 481, 493, 493, 504, 511, 536, 733, 758, 817, 821, 825, 832, 887, 894, 904, 921, 927, 957, 3484, 3486, 3509, 3515, 3613, 3621], "q = (1/2, 0, 0)": [61, 62, 79, 85, 97, 104, 106, 112, 121, 133, 143, 146, 162, 163, 164, 168, 228, 245, 264, 300, 319, 323, 343, 362, 417, 424, 426, 428, 438, 463, 479, 493, 494, 505, 516, 534, 722, 770, 810, 816, 833, 840, 887, 897, 915, 916, 919, 936, 3485, 3487, 3503, 3507, 3612, 3614], "q = (1/2, 1/2, 1/2)": [64, 64, 97, 97, 104, 104, 111, 111, 131, 131, 133, 133, 164, 164, 177, 177, 205, 205, 286, 286, 347, 347, 365, 365, 413, 413, 428, 428, 460, 460, 460, 460, 499, 499, 528, 528, 732, 732, 825, 825, 854, 854, 880, 880, 914, 914, 940, 940, 3488, 3488, 3506, 3506, 3615, 3615], "q = (0, 1/2, 0)": [66, 66, 83, 83, 91, 91, 121, 121, 132, 132, 146, 146, 160, 160, 191, 191, 209, 209, 277, 277, 337, 337, 361, 361, 424, 424, 430, 430, 456, 456, 457, 457, 497, 497, 531, 531, 725, 725, 834, 834, 867, 867, 885, 885, 909, 909, 919, 919, 3490, 3490, 3502, 3502, 3613, 3613], "q = (0, 1/2, 1/2)": [69, 69, 85, 85, 101, 101, 116, 116, 121, 121, 140, 140, 176, 176, 187, 187, 207, 207, 284, 284, 336, 336, 360, 360, 425, 425, 429, 429, 454, 454, 458, 458, 500, 500, 530, 530, 726, 726, 836, 836, 853, 853, 883, 883, 914, 914, 930, 930, 3488, 3488, 3509, 3509, 3617, 3617], "q = (1/2, 1/2, 0)": [84, 84, 92, 92, 98, 98, 118, 118, 123, 123, 136, 136, 162, 162, 177, 177, 209, 209, 280, 280, 342, 342, 364, 364, 413, 413, 428, 428, 455, 455, 463, 463, 501, 501, 530, 530, 732, 732, 827, 827, 860, 860, 878, 878, 909, 909, 932, 932, 3489, 3489, 3502, 3502, 3613, 3613]}, "dispersion_cm-1": {"(ζ, 0, 0)": {"ζ = 0": [0, 0, 0, 95, 96, 97, 114, 125, 126, 133, 137, 163, 163, 170, 181, 206, 221, 248, 253, 287, 320, 327, 343, 346, 412, 413, 435, 439, 448, 470, 473, 477, 494, 514, 517, 534, 720, 769, 812, 821, 836, 838, 877, 901, 907, 919, 928, 935, 3485, 3487, 3504, 3507, 3614, 3614], "ζ = 1/4*": [30, 43, 66, 88, 96, 102, 111, 113, 122, 125, 140, 162, 162, 165, 172, 196, 217, 248, 259, 294, 321, 328, 345, 347, 413, 420, 432, 435, 444, 466, 477, 481, 495, 511, 517, 534, 721, 769, 811, 821, 830, 842, 881, 900, 910, 919, 923, 936, 3485, 3487, 3503, 3507, 3613, 3614], "ζ = 1/2": [61, 62, 79, 85, 97, 104, 106, 112, 121, 133, 143, 146, 162, 163, 164, 168, 228, 245, 264, 300, 319, 323, 343, 362, 417, 424, 426, 428, 438, 463, 479, 493, 494, 505, 516, 534, 722, 770, 810, 816, 833, 840, 887, 897, 915, 916, 919, 936, 3485, 3487, 3503, 3507, 3612, 3614]}, "(0, ζ, 0)": {"ζ = 0": [0, 0, 0, 90, 96, 101, 114, 114, 125, 131, 150, 162, 163, 170, 181, 204, 219, 248, 253, 287, 317, 327, 344, 346, 412, 413, 438, 448, 449, 454, 473, 477, 494, 511, 514, 546, 720, 741, 812, 836, 838, 857, 877, 894, 909, 919, 927, 935, 3487, 3493, 3501, 3507, 3612, 3614], "ζ = 1/4*": [33, 41, 78, 89, 93, 96, 106, 114, 128, 143, 148, 155, 161, 161, 185, 188, 209, 243, 259, 288, 326, 331, 346, 358, 416, 418, 437, 443, 445, 455, 465, 475, 495, 503, 520, 542, 721, 735, 822, 837, 849, 864, 875, 892, 914, 918, 921, 926, 3488, 3493, 3501, 3505, 3612, 3614], "ζ = 1/2": [66, 66, 83, 83, 91, 91, 121, 121, 132, 132, 146, 146, 160, 160, 191, 191, 209, 209, 277, 277, 337, 337, 361, 361, 424, 424, 430, 430, 456, 456, 457, 457, 497, 497, 531, 531, 725, 725, 834, 834, 867, 867, 885, 885, 909, 909, 919, 919, 3490, 3490, 3502, 3502, 3613, 3613]}, "(0, 0, ζ)": {"ζ = 0": [0, 0, 0, 90, 95, 96, 114, 114, 125, 126, 137, 163, 170, 181, 203, 211, 229, 248, 253, 287, 317, 327, 343, 346, 412, 413, 435, 443, 448, 449, 473, 477, 494, 514, 517, 534, 720, 741, 812, 821, 836, 838, 877, 895, 907, 919, 934, 935, 3485, 3487, 3507, 3536, 3614, 3645], "ζ = 1/4*": [28, 31, 59, 88, 98, 102, 109, 112, 121, 123, 135, 165, 171, 180, 203, 204, 219, 251, 253, 287, 319, 326, 344, 346, 413, 414, 435, 443, 448, 450, 474, 476, 496, 513, 516, 534, 723, 738, 816, 817, 832, 841, 878, 891, 898, 926, 931, 949, 3485, 3486, 3506, 3536, 3613, 3641], "ζ = 1/2": [40, 43, 88, 94, 96, 106, 109, 109, 115, 118, 133, 168, 173, 180, 198, 202, 207, 252, 254, 287, 322, 323, 346, 346, 414, 415, 434, 445, 447, 451, 475, 476, 498, 512, 515, 535, 729, 731, 814, 822, 827, 843, 881, 886, 892, 930, 934, 956, 3484, 3486, 3506, 3535, 3613, 3638]}}, "density_of_states": {"bin_width_cm-1": 200, "percent_of_modes": [30, 15, 22, 4, 19, 0, 0, 0, 0, 0, 0, 0, 0, 0, 0, 0, 0, 7, 4]}, "mean_frequency_cm-1": 767, "mean_frequency_by_element_cm-1": {"Cu": 197, "O": 467, "H": 1658, "Cl": 133}, "debye_temperature_of_the_mean_frequency_K": 1471, "widest_gap_cm-1": 2527, "branch_groups": [{"branches": 24, "range_cm-1": [0, 369], "kinetic_energy_percent": {"Cu": 42, "O": 30, "Cl": 25}}, {"branches": 12, "range_cm-1": [411, 546], "kinetic_energy_percent": {"O": 78, "Cu": 15}}, {"branches": 2, "range_cm-1": [720, 770], "kinetic_energy_percent": {"H": 88, "O": 11}}, {"branches": 10, "range_cm-1": [810, 957], "kinetic_energy_percent": {"H": 92}}, {"branches": 2, "range_cm-1": [3484, 3493], "kinetic_energy_percent": {"H": 94}}, {"branches": 2, "range_cm-1": [3501, 3539], "kinetic_energy_percent": {"H": 94}}, {"branches": 2, "range_cm-1": [3611, 3645], "kinetic_energy_percent": {"H": 94}}], "zero_point_energy_meV_per_atom": 142.7, "vibrational_free_energy_meV_per_atom": {"50 K": 142, "100 K": 141, "200 K": 132, "298 K": 117, "600 K": 42, "1000 K": -105}, "vibrational_entropy_J_per_K_mol_atoms": {"50 K": 1.5, "100 K": 5.0, "200 K": 11.7, "298 K": 17.2, "600 K": 29.7, "1000 K": 40.4}, "isochoric_heat_capacity_J_per_K_mol_atoms": {"50 K": 3.2, "100 K": 7.1, "200 K": 12.3, "298 K": 15.6, "600 K": 19.9, "1000 K": 21.7}, "isochoric_specific_heat_at_298_K_J_per_g_K": 0.655, "mean_on_site_force_constant_N_per_m": {"Cu": 217, "O": 409, "H": 260, "Cl": 43}, "rms_displacement_along_one_axis_at_298_K_Å": {"Cu": 0.1, "O": 0.101, "H": 0.166, "Cl": 0.131}, "rms_displacement_along_one_axis_at_0_K_Å": {"Cu": 0.045, "O": 0.059, "H": 0.135, "Cl": 0.063}, "rms_displacement_by_axis_at_298_K_Å": {"Cu": {"a": 0.091, "b": 0.082, "c": 0.122}, "O": {"a": 0.1, "b": 0.091, "c": 0.111}, "H": {"a": 0.186, "b": 0.177, "c": 0.129}, "Cl": {"a": 0.152, "b": 0.129, "c": 0.107}}}, "ground_state": {"method": "r²SCAN+rVV10", "program": "dft", "energy_above_hull_meV_per_atom": 6, "magnetic_order": "antiferromagnetic"}, "notes_on_the_results": {"notes": ["The zone's boundary is listed only where a wave doubles the cell. The softest mode there has 73% of its kinetic energy on Cu and 21% on O, and moves the atoms mostly along a.", "The displacements are rough, since they rest on long waves that slide layers, chains or molecules past one another.", "The forces are those of its calculated antiferromagnetic order at 0 K.", "The remaining notes are on the crystal's structure and ground state.", "The crystal lies 6 meV per atom above another structure of this formula, one from the Materials Project in space group P2_1/c."]}, "run_times": {"this_property": ["r²SCAN+rVV10 single point, 142 runs (spin-polarised): from 17 s (36 atoms, 64 k-points) to 72 s (72 atoms, 32 k-points) on 16 vCPUs (AMD EPYC), summing to 1.7 h.", "PBEsol+U single point, 2 runs (36 atoms, 24 k-points, spin-polarised): 20 to 22 s each on 4 vCPUs (AMD EPYC).", "PBEsol+U search for the lowest filling of the orbitals (36 atoms, 8 k-points, spin-polarised, light settings): 37 s on 4 vCPUs (AMD EPYC).", "PBEsol+U relaxation, 2 runs (36 atoms, spin-polarised): 22 s (24 k-points, 8 steps) and 24 s (120 k-points, 2 steps) on 16 vCPUs (AMD EPYC).", "PBEsol+U single point with band energies, 2 runs (36 atoms, 120 k-points, spin-polarised): 30 s (bands at 43 k-points) and 49 s (bands at 85 k-points) on 16 vCPUs (AMD EPYC).", "PBEsol+U DFPT permittivity and Born charges with their ground state (36 atoms, 48 k-points, further k-points of its own for the field's response, spin-polarised): 51 s on 16 vCPUs (AMD EPYC).", "phonopy, phonon spectrum and thermal properties from given force constants (18 atoms): 6 s on 4 vCPUs (AMD EPYC).", "phonopy, phonon density of states from given force constants (18 atoms): 4 s on 4 vCPUs (AMD EPYC).", "phonopy, phonon dispersion from given force constants (18 atoms): 2 s on 4 vCPUs (AMD EPYC).", "Together these used 27 vCPU-hours."]}}